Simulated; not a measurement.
{"material": "amorphous SiO₂/largely crystalline HfO₂ with an oxide layer of Pb", "family": "dipole layers between amorphous silica and largely crystalline hafnia", "design": {"dopant": "Pb", "codopant": null, "share": 50}, "added_cations_1e14_per_cm2": {"Pb": 7.26}, "method": "Learned potentials made this structure. NEP89 quenched the two films, and PET-MAD relaxed them, and then, with every mass set to 25 u, melted the middle of the stack at 5000 K, held it at 3200 K for 4.5 ps, cooled it to 1400 K in 9 ps and then to 100 K, and relaxed it. r²SCAN at 500 eV (PAW, Γ point, dipole correction) then relaxed it for up to 12 steps, towards 0.12 eV/Å. Atoms tagged 0 stayed where the potentials put them, and those tagged 2 moved as one body. The undoped stacks' and crystalline oxides' values were calculated beforehand in the DFT code, with the same PAW files. A threshold shift is the vacuum step of a blank, which is the same stack with a layer of HfO₂, less this stack's.", "check_against_measurements": "This method missed its check: for six elements, differences between mean shifts were 0.32 V off, where 0.25 was allowed and predicting no change gives 0.44. That supports a large change's direction, and not its size. The other quantities are unchecked. No measured shift was compared for Pb.", "limits": "There is no silicon channel, gate metal or fixed charge, and the layer was put at the interface by hand. The potentials have no explicit long-range electrostatics. PET-MAD's energies favour large dipoles more than r²SCAN's do, so it probably exaggerates differences between layers. The slab's free faces can set its gap. The melt's height is fixed by an assumed volume for each oxide, which the added thickness mostly repeats.", "note": "This is one small glass. Its step scatters from glass to glass by 0.6 to 1.2 V, depending on the layer, so only the mean of many is a prediction. A state's shares are as the DFT code divides it among the atoms, and another division would give other shares.", "zero_of_the_shifts": "The blank only adds HfO₂ to HfO₂, which should shift nothing, yet its vacuum step lies 0.26 ± 0.05 V from that of the stack with no layer, for an unknown cause. So the zero of these shifts is unsure by about that much, and those from the blank were mostly more negative than the measured ones.", "threshold_shift_of_all_cells_V": {"mean": -0.876, "standard_error": 0.071, "cells": 128, "mean_from_the_stack_with_no_layer": -0.611}, "r2SCAN": {"vacuum_step_hafnia_less_silica_eV": -1.326, "slab_gap_eV": 3.543, "highest_filled_state_shares": {"O": 0.69, "Si": 0.03, "Hf": 0.01, "Pb": 0.28}, "lowest_empty_state_shares": {"O": 0.41, "Si": 0.01, "Hf": 0.03, "Pb": 0.55}, "threshold_shift_V": -0.218, "largest_force_left_eV_per_angstrom": 0.05, "dopants": {"Pb": {"effective_coordination_number": 3.65, "oxygen_bond_angstrom": 2.354, "share_of_its_oxygens_on_Si": 0.57, "share_of_its_oxygens_on_Hf": 0.43}}, "Si_O_Si_bridges": 43, "oxygens_on_one_Si": 10, "O_O_bonds": 0}, "structure_from_the_learned_potentials": {"cell_angstrom": [10.5, 10.5, 30.0], "elements": "O Si Si Si O O O Si O O O O O O O Si O O Si Si O O Si O O Si O O Si O Si O Si O Si O O O Si O O O O O Si Si O O O Si O O O O Si O O Si O O O O O Si O Si O Si Si Si O O O O O Hf O Hf O O Hf Hf Hf Hf Hf O O O Hf O O O O Hf O Hf O O O O O O O O O O O O O Hf O Hf Hf O Hf Hf O O O O Hf Hf O O O Hf O O Hf O Hf Hf Hf O O O Hf O O O O Hf O O O O Pb Pb O O Pb O Pb Pb Pb Pb Pb O O O", "tags": "1110101001101010110001001000111010000111111011110110101010000101001110101111211111112121212222212212122212221221222111112111222111222211221221211111111111111111", "positions_angstrom": [[2.723, 9.613, 11.645], [6.552, 10.016, 10.334], [3.126, 6.937, 10.137], [6.634, 8.382, 7.619], [5.02, 6.745, 16.999], [3.826, 2.789, 8.934], [7.186, 0.928, 9.934], [9.465, 2.589, 8.386], [0.504, 2.255, 7.923], [9.638, 6.755, 14.47], [1.855, 7.778, 9.584], [0.215, 10.23, 7.88], [5.013, 10.337, 10.699], [9.564, 5.928, 6.199], [3.382, 5.505, 15.21], [0.152, 10.073, 6.245], [0.216, 6.231, 10.926], [7.258, 3.178, 11.185], [8.408, 1.641, 5.95], [4.251, 2.934, 7.394], [5.741, 6.997, 7.62], [0.684, 0.285, 12.465], [5.97, 5.375, 7.541], [7.142, 5.053, 6.478], [6.799, 5.717, 11.529], [5.689, 0.572, 6.212], [8.088, 7.968, 7.075], [10.138, 7.206, 8.51], [2.003, 0.586, 11.579], [1.29, 4.835, 13.135], [6.379, 4.498, 10.62], [8.391, 1.663, 7.584], [3.502, 4.091, 9.904], [6.766, 9.087, 9.061], [2.854, 0.858, 6.257], [1.548, 0.157, 5.585], [4.211, 0.313, 5.542], [1.401, 0.859, 10.083], [0.272, 7.592, 9.953], [7.338, 7.87, 13.916], [4.771, 4.077, 10.952], [8.836, 0.821, 11.859], [2.072, 4.088, 10.727], [4.683, 4.481, 7.095], [9.851, 10.012, 11.974], [4.233, 9.144, 11.459], [7.146, 9.34, 11.706], [9.394, 2.413, 9.965], [3.076, 2.492, 6.332], [6.495, 9.146, 13.224], [3.488, 5.61, 9.242], [6.43, 4.784, 8.977], [10.126, 8.922, 10.727], [9.149, 4.119, 7.99], [8.91, 8.17, 14.415], [2.651, 0.53, 7.868], [4.364, 7.909, 10.396], [9.586, 7.378, 6.976], [9.504, 0.503, 5.551], [8.792, 3.213, 5.551], [6.974, 1.133, 5.361], [4.71, 4.124, 16.84], [6.045, 9.573, 6.706], [4.87, 5.523, 15.938], [5.433, 1.809, 7.248], [8.686, 4.574, 6.496], [2.897, 1.732, 12.19], [8.142, 1.858, 10.812], [1.427, 5.366, 11.633], [1.196, 0.878, 8.501], [6.054, 5.251, 14.896], [10.424, 8.464, 6.079], [8.339, 2.631, 20.903], [1.374, 5.128, 20.572], [3.233, 0.07, 18.946], [8.409, 6.531, 19.399], [10.162, 1.236, 22.824], [3.143, 4.06, 20.495], [4.917, 7.863, 20.868], [10.0, 5.304, 18.916], [4.898, 1.32, 19.293], [10.145, 3.951, 20.477], [10.199, 9.055, 20.563], [6.638, 9.237, 20.489], [6.662, 5.015, 24.212], [3.139, 2.625, 19.028], [4.913, 8.967, 24.577], [4.946, 2.634, 20.936], [4.913, 7.599, 23.106], [3.126, 7.867, 18.938], [3.157, 3.764, 22.626], [6.662, 6.482, 22.818], [10.165, 3.764, 22.63], [10.161, 5.013, 24.215], [3.16, 1.235, 22.821], [8.264, 1.435, 19.141], [4.909, 3.718, 24.577], [1.414, 8.963, 24.578], [10.113, 7.861, 18.974], [10.161, 6.483, 22.822], [4.874, 10.371, 20.784], [1.414, 3.717, 24.589], [1.411, 0.906, 24.639], [8.412, 0.91, 24.638], [1.23, 0.708, 17.276], [8.408, 6.161, 24.636], [6.669, 3.762, 22.629], [4.913, 0.908, 24.631], [3.141, 5.323, 18.804], [4.912, 2.349, 23.106], [6.669, 9.012, 22.623], [1.497, 1.408, 19.189], [1.411, 7.598, 23.104], [1.41, 6.16, 24.636], [8.412, 7.6, 23.104], [1.352, 6.561, 18.998], [1.406, 2.627, 20.964], [9.001, 9.037, 15.793], [1.351, 6.307, 17.02], [6.732, 7.92, 18.986], [10.162, 10.26, 24.21], [3.17, 9.149, 20.485], [1.44, 7.845, 20.955], [8.4, 5.149, 20.867], [3.163, 6.484, 22.822], [6.664, 10.264, 24.208], [10.164, 9.013, 22.622], [6.606, 2.696, 18.869], [6.629, 4.048, 20.484], [8.397, 7.861, 21.0], [1.411, 2.351, 23.113], [8.414, 2.353, 23.111], [3.161, 10.26, 24.208], [8.417, 3.718, 24.588], [8.67, 10.348, 20.319], [6.757, 5.421, 18.928], [3.161, 5.012, 24.213], [6.665, 1.234, 22.819], [10.163, 2.379, 19.034], [4.913, 6.16, 24.639], [8.415, 8.967, 24.58], [4.94, 6.595, 19.042], [3.161, 9.012, 22.621], [4.932, 8.759, 12.881], [9.49, 9.155, 13.272], [8.388, 0.956, 17.181], [3.41, 3.603, 13.18], [10.013, 0.665, 15.723], [6.6, 10.313, 14.308], [4.84, 1.115, 17.141], [3.183, 10.101, 16.77], [4.887, 5.166, 20.615], [1.52, 6.901, 14.837], [2.387, 4.172, 16.901], [7.807, 5.283, 13.5], [6.86, 9.603, 16.551], [6.27, 2.668, 16.356], [1.237, 10.356, 20.417], [6.587, 0.167, 19.038], [2.705, 6.399, 11.627]]}, "structure_after_r2SCAN": {"cell_angstrom": [10.5, 10.5, 30.0], "elements": "O Si Si Si O O O Si O O O O O O O Si O O Si Si O O Si O O Si O O Si O Si O Si O Si O O O Si O O O O O Si Si O O O Si O O O O Si O O Si O O O O O Si O Si O Si Si Si O O O O O Hf O Hf O O Hf Hf Hf Hf Hf O O O Hf O O O O Hf O Hf O O O O O O O O O O O O O Hf O Hf Hf O Hf Hf O O O O Hf Hf O O O Hf O O Hf O Hf Hf Hf O O O Hf O O O O Hf O O O O Pb Pb O O Pb O Pb Pb Pb Pb Pb O O O", "tags": "1110101001101010110001001000111010000111111011110110101010000101001110101111211111112121212222212212122212221221222111112111222111222211221221211111111111111111", "positions_angstrom": [[2.581, 9.533, 11.537], [6.432, 10.029, 10.291], [3.074, 6.874, 10.168], [6.634, 8.382, 7.619], [4.56, 6.139, 16.892], [3.826, 2.789, 8.934], [7.089, 0.93, 9.896], [9.465, 2.589, 8.386], [0.504, 2.255, 7.923], [9.231, 6.399, 14.145], [1.825, 7.729, 9.609], [0.215, 10.23, 7.88], [4.869, 10.314, 10.575], [9.564, 5.928, 6.199], [2.987, 5.046, 15.051], [0.152, 10.073, 6.245], [0.166, 6.143, 10.866], [7.214, 3.116, 11.169], [8.408, 1.641, 5.95], [4.251, 2.934, 7.394], [5.741, 6.997, 7.62], [0.557, 0.125, 12.475], [5.97, 5.375, 7.541], [7.142, 5.053, 6.478], [6.854, 5.624, 11.568], [5.689, 0.572, 6.212], [8.088, 7.968, 7.075], [10.138, 7.206, 8.51], [1.869, 0.5, 11.6], [1.088, 4.679, 13.046], [6.374, 4.465, 10.606], [8.391, 1.663, 7.584], [3.489, 4.078, 9.89], [6.766, 9.087, 9.061], [2.854, 0.858, 6.257], [1.548, 0.157, 5.585], [4.211, 0.313, 5.542], [1.336, 0.869, 10.095], [0.243, 7.532, 9.955], [7.038, 7.775, 13.784], [4.768, 4.076, 10.918], [8.757, 0.722, 11.81], [2.056, 3.995, 10.696], [4.683, 4.481, 7.095], [9.73, 9.881, 11.943], [4.109, 9.14, 11.392], [6.972, 9.379, 11.688], [9.35, 2.372, 9.958], [3.076, 2.492, 6.332], [6.317, 9.138, 13.186], [3.447, 5.584, 9.234], [6.43, 4.784, 8.977], [10.054, 8.842, 10.688], [9.149, 4.119, 7.99], [8.633, 7.876, 14.203], [2.651, 0.53, 7.868], [4.319, 7.833, 10.437], [9.586, 7.378, 6.976], [9.504, 0.503, 5.551], [8.792, 3.213, 5.551], [6.974, 1.133, 5.361], [4.328, 3.519, 16.49], [6.045, 9.573, 6.706], [4.489, 5.005, 15.751], [5.433, 1.809, 7.248], [8.686, 4.574, 6.496], [2.758, 1.567, 12.339], [8.093, 1.798, 10.782], [1.341, 5.253, 11.586], [1.196, 0.878, 8.501], [5.658, 4.936, 14.661], [10.424, 8.464, 6.079], [7.795, 1.82, 20.73], [0.842, 4.314, 20.358], [2.703, -0.725, 18.66], [7.861, 5.705, 19.203], [9.607, 0.423, 22.614], [2.609, 3.241, 20.29], [4.37, 7.063, 20.656], [9.456, 4.47, 18.714], [4.358, 0.528, 19.066], [9.609, 3.134, 20.272], [9.645, 8.226, 20.355], [6.094, 8.432, 20.285], [6.107, 4.202, 24.002], [2.603, 1.84, 18.79], [4.358, 8.154, 24.367], [4.384, 1.822, 20.724], [4.358, 6.786, 22.896], [2.554, 7.042, 18.763], [2.602, 2.951, 22.416], [6.106, 5.669, 22.608], [9.61, 2.951, 22.419], [9.606, 4.2, 24.005], [2.604, 0.422, 22.611], [7.72, 0.637, 19.01], [4.354, 2.904, 24.367], [0.859, 8.15, 24.368], [9.565, 7.033, 18.763], [9.606, 5.67, 22.612], [4.307, 9.564, 20.544], [0.858, 2.904, 24.379], [0.856, 0.093, 24.429], [7.856, 0.097, 24.428], [0.754, 0.129, 16.983], [7.853, 5.348, 24.426], [6.114, 2.949, 22.419], [4.358, 0.095, 24.421], [2.633, 4.507, 18.587], [4.357, 1.536, 22.895], [6.114, 8.199, 22.413], [0.969, 0.623, 18.944], [0.856, 6.785, 22.894], [0.855, 5.347, 24.426], [7.857, 6.787, 22.894], [0.802, 5.741, 18.804], [0.881, 1.808, 20.747], [8.792, 8.597, 15.652], [0.814, 5.485, 16.818], [6.228, 7.117, 18.814], [9.606, 9.447, 23.999], [2.601, 8.362, 20.246], [0.873, 7.03, 20.75], [7.858, 4.327, 20.664], [2.608, 5.671, 22.612], [6.109, 9.45, 23.998], [9.609, 8.2, 22.412], [6.076, 1.903, 18.699], [6.075, 3.248, 20.295], [7.866, 7.03, 20.801], [0.856, 1.538, 22.903], [7.858, 1.54, 22.901], [2.606, 9.447, 23.998], [7.862, 2.905, 24.378], [8.106, 9.517, 20.141], [6.198, 4.609, 18.738], [2.605, 4.199, 24.003], [6.11, 0.421, 22.608], [9.617, 1.563, 18.857], [4.358, 5.347, 24.429], [7.86, 8.153, 24.369], [4.398, 5.814, 18.889], [2.606, 8.199, 22.411], [4.74, 8.857, 12.86], [9.305, 8.952, 13.18], [7.87, 0.276, 17.044], [3.411, 3.532, 13.1], [9.484, 0.292, 15.514], [6.493, 10.237, 14.336], [4.383, 0.466, 16.919], [2.695, 9.56, 16.406], [4.339, 4.362, 20.446], [1.114, 6.422, 14.807], [2.015, 3.458, 16.613], [7.615, 4.801, 13.499], [6.529, 8.961, 16.401], [5.893, 1.96, 16.17], [0.68, 9.519, 20.107], [6.048, -0.638, 18.821], [2.627, 6.284, 11.634]]}, "run_times": ["melt and quench of 2 cells with the learned potential PET-MAD, 64 runs (160 atoms): 1,930 to 5,071 s each on 4 vCPUs (AMD EPYC, Intel Xeon).", "r²SCAN relaxation, 128 runs (160 atoms): 90 to 915 s each on 16 vCPUs (AMD EPYC, Intel Xeon).", "HSE06 single point, 4 runs (160 atoms): 415 to 471 s each on 16 vCPUs (AMD EPYC)."]}